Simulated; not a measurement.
{"formula": "LiClO2", "space_group": "P4_2/ncm", "property": "effective masses", "method": {"name": "r²SCAN+rVV10 without spin–orbit coupling or phonons, as the bare bands' conductivity masses, averaged over each edge's carriers at 300 K", "program": "The DFT code and BoltzTraP2 26.3.1", "known_error": "We have no test on bands as narrow as its holes', whose masses depend strongly on the functional, and whose real carriers often hop as small polarons, while in our tests the electrons' masses of 12 semiconductors were 8% off HSE06's."}, "notes": ["A carrier's mass is the harmonic mean over directions.", "The distance to the next band is the least at one k-point, among the states within 0.1 eV of the edge.", "Values are capped at 50 mₑ. A heavier mass is only rough, and the interpolation's noise can make it far too light.", "The remaining notes are on the crystal's structure and ground state.", "The gap in r²SCAN+rVV10 is typically 20 to 30% too narrow, by our tests."], "values": {"electron_mass_mₑ": 1.2, "electron_masses_by_direction_mₑ": {"in the ab plane": 0.92, "along c": 2.8}, "electron_density_of_states_mass_mₑ": 1.3, "effective_density_of_conduction_states_at_300_K_per_cm3": 3.6e+19, "conduction_bottom_at": "Γ", "distance_to_the_next_conduction_band_eV": 0.12, "hole_mass_mₑ": 4.7, "hole_masses_by_direction_mₑ": {"in the ab plane": 3.2, "along c": "over 50"}, "hole_density_of_states_mass_mₑ": 8.8, "effective_density_of_valence_states_at_300_K_per_cm3": 6.6e+20, "valence_top_at": "Γ", "distance_to_the_next_valence_band_eV": 0.0}, "structure": {"origin_choice": 2, "cell": {"a": 4.737, "c": 9.741}, "sites": [["Li", "4b", 0.75, 0.25, 0.75], ["Cl", "4e", 0.25, 0.25, 0.0624], ["O", "8i", 0.0575, 0.0575, 0.1564]], "relaxed_in": "r²SCAN+rVV10", "starting_structure": "a measured one from the Crystallography Open Database"}, "ground_state": {"method": "r²SCAN+rVV10", "program": "dft", "energy_above_hull_meV_per_atom": 251, "magnetic_order": "none"}, "notes_on_the_results": {"notes": ["Holes, whose edge lies at Γ: 3.17 mₑ in the ab plane and 380 along c, with a harmonic mean of 4.74. Their density-of-states mass, with all bands and valleys, is 8.81 mₑ. Two bands meet at the edge, to within 5 meV."]}, "run_times": {"this_property": ["r²SCAN+rVV10 single point with band energies, 2 runs (16 atoms, 75 k-points): 6 s (bands at 3 k-points) and 10 s (bands at 32 k-points) on 4 vCPUs (AMD EPYC).", "r²SCAN+rVV10 single point with band energies, 4 runs (16 atoms, 75 k-points): from 6 s (bands at 133 k-points) to 11 s (bands at 320 k-points) on 16 vCPUs (AMD EPYC), summing to 31 s.", "BoltzTraP2, band interpolation and Boltzmann transport (16 atoms, 6 bands, 219 irreducible k-points): 10 s on 4 vCPUs (AMD EPYC).", "Together these used 10 vCPU-minutes."]}}